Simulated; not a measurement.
{"formula": "La4Al6O15", "space_group": "C2/c", "property": "electric field gradients and quadrupole couplings", "method": {"name": "r²SCAN", "program": "dft", "known_error": "In our tests on 74 crystals, 83 quadrupole couplings of various elements lay typically 10% from the measured ones, and within 25% four times in five, though small ones can be far off."}, "notes": ["The gradients are for atoms at rest. Vzz is the tensor's principal value of largest size. A coupling is the size of eQVzz/h, for the isotope's tabulated quadrupole moment Q (Stone, IAEA, INDC(NDS)-0833, 2021). A site's number counts its element's sites in the structure's order.", "The remaining notes are on the crystal's structure and ground state.", "The gap in r²SCAN is typically 20 to 30% too narrow, by our tests."], "caution": "Some of these results are doubtful; see the notes after them.", "structure": {"cell": {"a": 12.885, "b": 4.998, "c": 21.027, "beta": 93.51}, "sites": [["La", "8f", 0.1362, 0.2056, 0.3004], ["La", "8f", 0.1449, 0.2232, 0.1024], ["Al", "8f", 0.0789, 0.2603, 0.6948], ["Al", "8f", 0.0842, 0.2903, 0.9143], ["Al", "8f", 0.1626, 0.1845, 0.4748], ["O", "4e", 0, 0.8869, 0.25], ["O", "8f", 0.0313, 0.1568, 0.6192], ["O", "8f", 0.0726, 0.3928, 0.1977], ["O", "8f", 0.0792, 0.3591, 0.4206], ["O", "8f", 0.1182, 0.1404, 0.9879], ["O", "8f", 0.1792, 0.2029, 0.8614], ["O", "8f", 0.1989, 0.1041, 0.7071], ["O", "8f", 0.2065, 0.3128, 0.551]], "relaxed_in": "r²SCAN", "starting_structure": "a calculated one from the Materials Project"}, "values": {"sites": {"La1": {"Vzz_1e21_V_per_m2": 13.0, "asymmetry": 0.05, "isotope": "139La", "quadrupole_coupling_size_MHz": 64.6, "highest_NQR_line_MHz": 13.8}, "La2": {"Vzz_1e21_V_per_m2": 21.2, "asymmetry": 0.2, "isotope": "139La", "quadrupole_coupling_size_MHz": 105, "highest_NQR_line_MHz": 22.5}, "Al1": {"Vzz_1e21_V_per_m2": -1.41, "asymmetry": 0.21, "Vzz_axis": "at 29° to its shortest bond (to O)", "isotope": "27Al", "quadrupole_coupling_size_MHz": 5.0, "highest_NQR_line_MHz": 1.49}, "Al2": {"Vzz_1e21_V_per_m2": -0.42, "asymmetry": 0.66, "Vzz_axis": "at 27° to its shortest bond (to O)", "isotope": "27Al", "quadrupole_coupling_size_MHz": 1.48, "highest_NQR_line_MHz": 0.413}, "Al3": {"Vzz_1e21_V_per_m2": 2.3, "asymmetry": 0.4, "Vzz_axis": "at 82° to its shortest bond (to O)", "isotope": "27Al", "quadrupole_coupling_size_MHz": 8.16, "highest_NQR_line_MHz": 2.38}, "O1": {"Vzz_1e21_V_per_m2": 1.78, "asymmetry": 0.22, "isotope": "17O", "quadrupole_coupling_size_MHz": 1.1, "highest_NQR_line_MHz": 0.327}, "O2": {"Vzz_1e21_V_per_m2": 2.23, "asymmetry": 0.93, "isotope": "17O", "quadrupole_coupling_size_MHz": 1.38, "highest_NQR_line_MHz": 0.37}, "O3": {"Vzz_1e21_V_per_m2": 1.77, "asymmetry": 0.36, "isotope": "17O", "quadrupole_coupling_size_MHz": 1.1, "highest_NQR_line_MHz": 0.321}, "O4": {"Vzz_1e21_V_per_m2": 2.11, "asymmetry": 0.66, "isotope": "17O", "quadrupole_coupling_size_MHz": 1.31, "highest_NQR_line_MHz": 0.366}, "O5": {"Vzz_1e21_V_per_m2": -2.49, "asymmetry": 0.58, "isotope": "17O", "quadrupole_coupling_size_MHz": 1.54, "highest_NQR_line_MHz": 0.436}, "O6": {"Vzz_1e21_V_per_m2": 1.61, "asymmetry": 0.25, "isotope": "17O", "quadrupole_coupling_size_MHz": 0.998, "highest_NQR_line_MHz": 0.296}, "O7": {"Vzz_1e21_V_per_m2": 0.86, "asymmetry": 0.56, "isotope": "17O", "quadrupole_coupling_size_MHz": 0.532, "highest_NQR_line_MHz": 0.151}, "O8": {"Vzz_1e21_V_per_m2": 1.66, "asymmetry": 0.57, "isotope": "17O", "quadrupole_coupling_size_MHz": 1.03, "highest_NQR_line_MHz": 0.291}}}, "ground_state": {"method": "r²SCAN", "program": "dft", "energy_above_hull_meV_per_atom": 113, "magnetic_order": "none"}, "notes_on_the_results": {"notes": ["By Löwdin's projections, Al1's p orbital along the axis of Vzz holds 0.45 electrons, and the two across it 0.42 each on average; Al2's p orbital along the axis of Vzz holds 0.41 electrons, and the two across it 0.42 each on average; Al3's p orbital along the axis of Vzz holds 0.40 electrons, and the two across it 0.42 each on average. These counts move charge from anions to cations, so they compare only between sites with like neighbours, and to about 0.03 electron. In our tests an imbalance of under 0.2 electron followed the gradient poorly.", "Where the asymmetry is near 1, Vzz's sign and axis say little.", "The remaining notes are on the crystal's structure and ground state.", "The crystal's relaxation began in space group C2 with 50 atoms in the primitive cell, and ended within 0.03 Å of the higher symmetry of space group C2/c."]}, "run_times": {"this_property": ["r²SCAN single point with electric field gradients (50 atoms, 80 k-points): 40 s on 16 vCPUs (AMD EPYC).", "r²SCAN single point (50 atoms, 80 k-points): 49 s on 16 vCPUs (AMD EPYC).", "Together these used 24 vCPU-minutes."]}}